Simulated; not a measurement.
{"formula": "Ba2EuSbO6", "space_group": "Fm-3m", "property": "relaxed structure and ground state", "method": {"name": "r²SCAN+D3", "program": "dft", "in_general": "The crystal is relaxed with density functional theory in a plane-wave PAW code, using r²SCAN+D3, with spin. That is r²SCAN, a meta-GGA functional, with the D3(BJ) correction for dispersion forces. DFT starts from a learned potential's guess (PET-MAD or PET-OMat) where that lies near the starting structure, and from the starting structure too where the guess goes far. A few collinear magnetic orders are tried wherever a moment survives, and the relaxation keeps the starting symmetry unless such an order lowers it. All this is at 0 K, for perfectly ordered crystals, without zero-point energy, spin–orbit coupling or a Hubbard U. D3 adds an attraction between pairs of atoms, whose strength goes by their elements and their numbers of neighbours. It is used with Becke–Johnson damping and without its three-body term. D4 has one, but its pair terms differ too, since they depend on charges and have other fitted numbers. In the binding between layers, chains or molecules, that difference outweighed the triples in about half of 38 crystals that we compared. For some elements the pairs' strength can change abruptly with the number of neighbours, which put steps of up to 75 meV per atom in the energies of their measured crystals as we scaled the cells. Such steps turned up with Cr, Mn, Fe, Co, Ni, Ge, Mo, Tc, Ru, Pd, In, Sn, W, Re, Tl and Pb, though seldom with some of them.", "caveats": ["r²SCAN puts Eu's filled 4f levels too high, which narrows the gap of a compound of divalent Eu or closes it, and its volume can be 5% too small. It also binds trivalent Eu too weakly, by about 0.6 eV for each Eu atom beyond its usual error, in our test against measurement."]}, "notes": ["r²SCAN puts Eu's filled 4f levels too high, which narrows the gap of a compound of divalent Eu or closes it, and its volume can be 5% too small. It also binds trivalent Eu too weakly, by about 0.6 eV for each Eu atom beyond its usual error, in our test against measurement."], "caution": "Some of these results are doubtful; see the notes after them.", "values": {"volume_Å3_per_atom": 15.29, "density_g_per_cm3": 7.0, "formation_energy_eV_per_atom": -2.804, "band_gap_eV": 0.44, "least_direct_gap_eV": 0.53, "magnetic_order": "ferromagnetic", "net_spin_moment_μB_per_formula_unit": 6.0, "largest_atomic_spin_moment_μB": 5.89}, "structure": {"cell": {"a": 8.489}, "sites": [["Ba", "8c", 0.25, 0.25, 0.25], ["Eu", "4a", 0, 0, 0], ["Sb", "4b", 0.5, 0.5, 0.5], ["O", "24e", 0.2661, 0, 0]], "relaxed_in": "r²SCAN+D3", "starting_structure": "a measured one from the Crystallography Open Database", "before_relaxation": {"space_group": "Fm-3m", "cell": {"a": 8.489}, "sites": [["Ba", "8c", 0.25, 0.25, 0.25], ["Eu", "4a", 0, 0, 0], ["Sb", "4b", 0.5, 0.5, 0.5], ["O", "24e", 0.265, 0, 0]]}}, "measured": ["Measured at an unlisted temperature: a = 8.489 Å (Zeitschrift für anorganische und allgemeine Chemie 510, 194, 1984; COD 1535913). The relaxed volume is the same. In the measured cell, the relaxed fractional coordinates put every atom within 0.01 Å of its measured place."], "notes_on_the_results": {"notes": ["Relaxed Ba₂EuSbO₆: space group Fm-3m, 10 atoms in the primitive cell, 15.29 Å³ per atom, 7.00 g/cm³", "Neighbours: Ba has 12 O at 3.00 Å [BaO₁₂ cuboctahedron]. Eu has 6 O at 2.26 Å [EuO₆ octahedron]. Sb has 6 O at 1.99 Å [SbO₆ octahedron]. O has 1 Sb at 1.99 Å, 1 Eu at 2.26 Å and 4 Ba at 3.00 Å. The shortest Ba–Eu distance is 3.68 Å and Ba–Sb 3.68 Å.", "Formation energy: −2.804 eV per atom, from bcc Ba (space group Im-3m), distorted bcc Eu (space group Cmme, antiferromagnetic in r²SCAN+D3), rhombohedral Sb (space group R-3m) and O₂ molecules.", "A moment of about 6 μB marks Eu as trivalent, or nearly so. The real trivalent ion has no moment in its ground state, since its orbital moment, which is left out here, cancels its spin. r²SCAN+D3 also puts its one empty majority-spin 4f level at or just above the Fermi level, which closes any real gap or makes it far too narrow.", "Magnetism: undecided, since the lowest states are too close to rank with confidence. One has opposed spins and no net moment, and the results here are for another, which is ferromagnetic, with a net moment of 6.00 μB per formula unit (μ₀M = 0.457 T). The moments within atomic spheres, whose radii are about 0.4 of each atom's shortest bond and so grow with it, are Eu 5.89 μB.", "This is the lowest state found from 11 collinear starts. On one structure close to the final one, rougher runs with fewer k-points give the states these energies in meV per Eu, by the share of Eu–Eu pairs that are opposed: parallel, 0; 1/3 at 5.99 Å, +0.2; 2/3 at 5.99 Å, +1.1; all at 5.99 Å, +168. With each relaxed and with the full k-points, the best other state lies 0.2 meV per Eu higher. In the rougher runs, an opposed order at +0.2 meV per Eu has a gap in r²SCAN+D3 that is 0.16 eV wider than parallel spins'. In the list, the state at +168 is a metal.", "The starting symmetry leaves electrons in a partly filled degenerate level, so strains that split it were tried too, and led to this state.", "Parallel spins gain 247 meV per Eu on leaving the crystal's symmetry, under which the electrons share a degenerate level's orbitals equally. That comes from filling some of those orbitals rather than others, together with the distortion, and mostly from the filling if the atoms hardly move.", "Spin–orbit coupling, which is left out here, splits an f shell's levels by itself, so the real crystal may have no such gain and no such distortion.", "That distortion strains the crystal by up to 0.3%, which is averaged out in the structure above.", "Band gap (r²SCAN+D3): 0.44 eV, indirect. Both edges belong to the majority spin. The least direct gap within one spin is 0.53 eV, at L."], "on_the_method": {"caveats": ["A moment of about 6 μB marks Eu as trivalent, or nearly so. The real trivalent ion has no moment in its ground state, since its orbital moment, which is left out here, cancels its spin. r²SCAN+D3 also puts its one empty majority-spin 4f level at or just above the Fermi level, which closes any real gap or makes it far too narrow."]}}, "run_times": {"this_calculation": ["r²SCAN+D3 single point, 11 runs (spin-polarised): from 7 s (10 atoms, 4×4×4 k-mesh) to 51 s (20 atoms, 49 k-points, light settings) on 4 vCPUs (AMD EPYC), summing to 3.8 min.", "r²SCAN+D3 single point, 2 runs (20 atoms, spin-polarised): 30 s (150 k-points) and 49 s (294 k-points) on 16 vCPUs (AMD EPYC).", "r²SCAN+D3 relaxation, 2 runs (spin-polarised): 43 s (10 atoms, 6×6×6 k-mesh, 5 steps) and 69 s (20 atoms, 108 k-points, 7 steps) on 16 vCPUs (AMD EPYC).", "r²SCAN+D3 single point, 6 runs (spin-polarised): from 9 s (10 atoms, 4×4×4 k-mesh, light settings) to 29 s (20 atoms, 40 k-points, light settings) on 4 vCPUs (AMD EPYC), summing to 98 s.", "r²SCAN+D3 single point, 2 runs (20 atoms, spin-polarised): 6 s (48 k-points, light settings) and 15 s (147 k-points) on 16 vCPUs (AMD EPYC).", "r²SCAN+D3 relaxation (10 atoms, 5×5×5 k-mesh, spin-polarised, 7 steps): 9 s on 16 vCPUs (AMD EPYC).", "r²SCAN+D3 single point with band energies, 2 runs (10 atoms, 7×7×7 k-mesh, spin-polarised): 10 s (bands at 27 k-points) and 11 s (bands at 103 k-points) on 16 vCPUs (AMD EPYC).", "r²SCAN+D3 single point with band energies (10 atoms, 7×7×7 k-mesh, bands at 7 k-points, spin-polarised): 14 s on 4 vCPUs (AMD EPYC).", "s-dftd3, D3 dispersion energies at several volumes (10 atoms): 1 s on 4 vCPUs (Intel Xeon).", "Together these used 87 vCPU-minutes."]}}